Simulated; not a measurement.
{"formula": "Th2O(PO4)2", "space_group": "Cmce", "property": "Bader charges", "method": {"name": "r²SCAN, with Bader's analysis of the density", "program": "our DFT code", "known_error": "In our tests on over 100 crystals, our DFT code's and VASP's mean charges of an element differed by 0.01 e in the median, and by about 0.3 e at most, in perchlorates, where our DFT code's match a calculation with all the electrons."}, "notes": ["Sites are numbered by element in the order of the structure's list, and are given only where an element's atoms differ by 0.05 e or more.", "A Bader charge is not an oxidation state: in a salt it's usually smaller, and in an alloy it also counts how the atoms share the space.", "Our own script averages the atoms' charges, and gives any maximum of the density on a bond between two like atoms of a non-metal or metalloid to those atoms.", "The values leave out spin–orbit coupling.", "The remaining notes are on the crystal's structure and ground state.", "The gap in r²SCAN is typically 20 to 30% too narrow, by our tests."], "structure": {"cell": {"a": 7.219, "b": 9.266, "c": 12.915}, "sites": [["Th", "8f", 0, 0.2072, 0.0725], ["P", "8f", 0, 0.1104, 0.3595], ["O", "4a", 0, 0, 0], ["O", "8f", 0, 0.0519, 0.6236], ["O", "8f", 0, 0.1462, 0.2448], ["O", "16g", 0.167, 0.1822, 0.416]], "relaxed_in": "r²SCAN", "starting_structure": "a calculated one from the Materials Project"}, "values": {"mean_charges_e": {"Th": 2.91, "P": 3.89, "O": -1.51}, "charges_of_unlike_sites_e": {"O1": -1.3, "O2": -1.54, "O3": -1.54, "O4": -1.54}, "mean_basin_volumes_Å3": {"Th": 18.3, "P": 2.8, "O": 17.7}}, "ground_state": {"method": "r²SCAN", "program": "our DFT code", "energy_above_hull_meV_per_atom": 9, "magnetic_order": "none"}, "notes_on_the_results": {"notes": ["The basins leave out 7% of the cell, where the density is under 0.001 electrons per bohr³."]}, "run_times": {"this_property": ["Our DFT code, r²SCAN single point with Bader charges (26 atoms, 100 k-points): 23 s on 16 vCPUs (AMD EPYC)."]}}